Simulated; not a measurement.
{"material": "P6₃/mmc Zn(0001) on P6₃/mmc Cr₂AlC(0001)", "family": "joints between two conductors", "design": {"substrate": "Cr2AlC", "film": "Zn", "fit": 1}, "method": "One abrupt interface between two stoichiometric slabs in vacuum, at 0 K, with the film strained to the substrate. Indices are on the axes of each space group's standard setting. Each crystal was relaxed beforehand in r²SCAN+rVV10 in VASP. The learned potential PET-MAD ranked its faces and endings, and with D3 chose the arrangement, and but for magnetic metals and some other magnets set the film's thinning and inner displacements and each slab's far face, which DFT holds as they are. r²SCAN+rVV10 in our DFT code (PAW, 480 eV, dipole correction) relaxed up to 6 Å on each side of the interface, and the same atoms of each slab alone, for up to three pairs of endings. The values are those of the pair with the highest work of separation less the cost of its two cuts, which is the potential's less what the bare slabs gain in DFT.", "check_against_measurements": {"summary": "The works were compared with published values for 30 pairs. The 6 pairs of solid elements, whose values rest on estimated surface energies, were 0.27 J/m² off (root mean square), but the 24 of a metal on a carbide, nitride or boride, mostly measured as liquid drops and then raised by 28% (the median by which the solid metals' calculated surface energies exceed their liquids' measured surface tensions), were 1.3 J/m² too high on average, and their differences hardly beat predicting none (1.15 against 1.26 J/m²). The work functions of 41 faces, nearly all of elements, were 0.31 eV off, and 0.11 eV too low on average. Works between other compounds, and the distance, are unchecked. About a fifth of the library was added after this comparison: most of its magnets, ordered alloys and semimetals, every crystal of over 24 atoms, and those with Pr, Nd or a noble gas.", "properties": {"work of separation": {"bar": "missed, with an error in a change of 1.18 J/m², against a bar of 0.45 and 1.44 for predicting no change", "least_change_taken_as_resolved": "1.45 J/m²"}, "contact potential": {"bar": "missed, with an error in a change of 0.41 eV, against a bar of 0.30 and 0.82 for predicting no change", "least_change_taken_as_resolved": "0.45 eV"}}}, "warnings": ["Cr₂AlC is taken to have no magnetic order, and so has no spin here, whether or not r²SCAN would give it a moment.", "Nothing tests how far the two crystals would react in time, or whether this interface could be grown. Other faces, endings or oxygen contents can give very different values."], "substrate": {"formula": "Cr2AlC", "space_group": "P6_3/mmc", "lattice_lengths_A": [2.824, 2.824, 12.603], "face": "(0001)", "cells_in_the_ending": 1, "outer_planes_before_relaxing": "Cr, C at 1.1 Å, Cr at 2.1 Å", "on_the_relaxed_bare_face": "each element's outermost atom lies at a depth of 0.0 Å for Cr, 1.0 Å for C and 4.2 Å for Al", "bare_work_function_eV": 4.72}, "film": {"formula": "Zn", "space_group": "P6_3/mmc", "lattice_lengths_A": [2.628, 2.628, 4.727], "face": "(0001)", "cells_in_the_ending": 1, "outer_planes_before_relaxing": "Zn, Zn at 2.4 Å", "note": "The lattice lengths are the unstrained crystal's, and the bare levels the strained film's.", "bare_work_function_eV": 4.45}, "fit": "13 cells of Zn(0001) on 12 of Cr₂AlC(0001), with [7-5-20] along [1-100], in 82.9 Å² and 161 atoms; the film is strained by +3.3% and +3.3% in the plane and −7.0% along its normal", "values": {"work_of_separation_J_per_m2": 3.71, "shortest_distance_across_A": 2.45, "contact_potential_eV": -0.27}, "standard_errors": {}, "definitions": {"work_of_separation_J_per_m2": "The energy to part the interface into two relaxed slabs, with the film still strained.", "shortest_distance_across_A": "The shortest distance between an atom of the substrate and one of the film.", "contact_potential_eV": "The film's work function less the substrate's, on the bare faces that join."}, "search": ["the learned potential PET-MAD, with D3's dispersion, relaxed 32 placings of 2 pairs of endings, and has a work of separation of 3.86 J/m² for this one", "Cr₂AlC ends, before relaxing and in one cell of its face, in Cr, C at 1.1 Å, Cr at 2.1 Å", "Zn ends, before relaxing and in one cell of its face, in Zn, Zn at 2.4 Å"], "other_endings": [], "bonding": "shortest distance across 2.45 Å (Zn–Cr, the film's atom first); contacts within 1.17 times their covalent radii and 0.7 Å of both atoms' shortest: Zn–Cr 43.4 per nm² at 2.45–2.91 Å", "structure": {"cell_A": [[0.0, 9.783, 0.0], [-8.473, -4.892, 0.0], [0.0, 0.0, 35.84]], "symbols": "Al Cr C Cr Al Cr C Cr Al Cr C Cr Al Cr C Cr Al Cr C Cr Al Cr C Cr Al Cr C Cr Al Cr C Cr Al Cr C Cr Al Cr C Cr Al Cr C Cr Al Cr C Cr Al Cr C Cr Al Cr C Cr Al Cr C Cr Al Cr C Cr Al Cr C Cr Al Cr C Cr Al Cr C Cr Al Cr C Cr Al Cr C Cr Al Cr C Cr Al Cr C Cr Al Cr C Cr Zn Zn Zn Zn Zn Zn Zn Zn Zn Zn Zn Zn Zn Zn Zn Zn Zn Zn Zn Zn Zn Zn Zn Zn Zn Zn Zn Zn Zn Zn Zn Zn Zn Zn Zn Zn Zn Zn Zn Zn Zn Zn Zn Zn Zn Zn Zn Zn Zn Zn Zn Zn Zn Zn Zn Zn Zn Zn Zn Zn Zn Zn Zn Zn Zn", "substrate_atoms": 96, "positions_from_the_learned_potential_A": [[-7.07, -0.81, 7.12], [-5.65, -1.63, 9.29], [-7.06, -2.44, 10.35], [-7.06, -0.81, 11.43], [-5.65, -1.63, 13.53], [-7.07, -0.81, 15.62], [-7.06, -2.44, 16.68], [-5.67, -1.61, 17.76], [-4.24, -0.81, 7.12], [-2.82, -1.63, 9.29], [-4.24, -2.44, 10.35], [-4.24, -0.81, 11.43], [-2.82, -1.63, 13.54], [-4.24, -0.8, 15.63], [-4.23, -2.4, 16.7], [-2.81, -1.57, 17.78], [-5.65, 1.64, 7.12], [-4.24, 0.82, 9.29], [-5.65, 0.0, 10.35], [-5.65, 1.63, 11.43], [-4.24, 0.82, 13.53], [-5.65, 1.62, 15.64], [-5.65, 0.02, 16.73], [-4.22, 0.83, 17.8], [-7.07, 4.08, 7.12], [-5.65, 3.26, 9.29], [-7.06, 2.45, 10.35], [-7.06, 4.08, 11.43], [-5.65, 3.26, 13.53], [-7.04, 4.07, 15.64], [-7.03, 2.43, 16.72], [-5.63, 3.25, 17.82], [-2.83, 1.64, 7.12], [-1.41, 0.82, 9.29], [-2.82, 0.0, 10.35], [-2.82, 1.63, 11.43], [-1.41, 0.81, 13.54], [-2.82, 1.63, 15.64], [-2.82, 0.02, 16.71], [-1.35, 0.77, 17.75], [-4.24, 4.08, 7.12], [-2.82, 3.26, 9.29], [-4.24, 2.45, 10.35], [-4.24, 4.08, 11.43], [-2.83, 3.26, 13.53], [-4.24, 4.07, 15.64], [-4.24, 2.44, 16.71], [-2.86, 3.24, 17.81], [-5.65, -3.26, 7.12], [-4.24, 5.71, 9.29], [-5.65, 4.9, 10.35], [-5.65, -3.26, 11.43], [-4.24, 5.71, 13.54], [-5.64, -3.26, 15.62], [-5.63, 4.89, 16.73], [-4.23, 5.78, 17.75], [-0.0, 1.64, 7.12], [-7.06, -4.07, 9.29], [-0.0, 0.0, 10.35], [-8.47, -3.26, 11.43], [-7.06, 5.7, 13.54], [-8.47, -3.28, 15.63], [-8.44, 4.85, 16.72], [-7.03, 5.72, 17.76], [-1.42, 4.08, 7.12], [-0.0, 3.26, 9.29], [-1.41, 2.45, 10.35], [-1.41, 4.08, 11.43], [-0.01, 3.26, 13.54], [-1.43, 4.05, 15.63], [-1.43, 2.43, 16.73], [-0.01, 3.23, 17.76], [-2.83, 6.53, 7.12], [-1.41, 5.71, 9.29], [-2.82, 4.9, 10.35], [-2.82, 6.52, 11.43], [-1.41, 5.71, 13.54], [-2.82, 6.54, 15.64], [-2.85, 4.87, 16.71], [-1.48, 5.68, 17.77], [-0.0, 6.53, 7.12], [-7.06, 0.82, 9.29], [-0.0, 4.9, 10.35], [-8.47, 1.63, 11.43], [-7.06, 0.82, 13.54], [-0.01, 6.52, 15.64], [-0.04, 4.88, 16.71], [-7.12, 0.77, 17.76], [-1.42, -0.81, 7.12], [-0.0, 8.16, 9.29], [-1.41, 7.34, 10.35], [-1.41, -0.81, 11.43], [-8.47, 3.26, 13.54], [-1.4, 8.95, 15.64], [-1.41, 7.33, 16.75], [-8.41, 3.2, 17.8], [-8.18, -3.58, 28.72], [-0.79, 0.18, 26.44], [-8.18, -3.58, 24.25], [-0.86, 0.3, 22.08], [-8.39, -3.31, 19.83], [-5.58, -2.83, 28.72], [-6.66, 5.83, 26.44], [-5.57, -2.83, 24.25], [-6.76, 5.8, 22.06], [-5.65, -3.14, 19.84], [-6.23, 4.32, 28.72], [-7.31, 3.19, 26.44], [-6.22, 4.32, 24.25], [-7.43, 3.19, 22.1], [-6.9, 4.31, 19.86], [-2.97, 7.71, 28.72], [-4.05, 6.58, 26.44], [-2.97, 7.71, 24.25], [-4.12, 6.44, 22.09], [-2.88, 6.88, 19.87], [-3.62, 5.08, 28.72], [-4.7, 3.95, 26.44], [-3.62, 5.07, 24.25], [-4.87, 3.85, 22.11], [-3.86, 4.68, 19.92], [-4.27, 2.44, 28.72], [-5.35, 1.31, 26.44], [-4.27, 2.44, 24.25], [-5.22, 1.2, 22.1], [-4.27, 2.38, 19.94], [-0.36, 8.46, 28.72], [-1.44, 7.33, 26.44], [-0.36, 8.46, 24.25], [-1.46, 7.32, 22.12], [-1.1, 8.74, 19.89], [-1.01, 5.83, 28.72], [-2.1, 4.7, 26.44], [-1.01, 5.82, 24.25], [-2.07, 4.79, 22.09], [-0.4, 6.26, 19.9], [-1.66, 3.19, 28.72], [-2.75, 2.07, 26.44], [-1.66, 3.19, 24.25], [-2.73, 2.23, 22.11], [-1.38, 3.79, 19.85], [-2.32, 0.56, 28.72], [-3.4, -0.57, 26.44], [-2.31, 0.56, 24.25], [-3.33, -0.65, 22.1], [-2.48, 0.91, 19.94], [-6.88, 1.69, 28.72], [-7.96, 0.56, 26.44], [-6.88, 1.68, 24.25], [-7.82, 0.56, 22.1], [-6.53, 1.79, 19.95], [-7.53, -0.94, 28.72], [-0.14, 2.82, 26.44], [-7.53, -0.95, 24.25], [-0.11, 2.93, 22.05], [-7.16, -0.84, 19.84], [-4.92, -0.19, 28.72], [-6.01, -1.32, 26.44], [-4.92, -0.2, 24.25], [-5.91, -1.4, 22.05], [-4.51, -0.73, 19.85]], "relaxed_positions_A": [[-7.07, -0.81, 7.12], [-5.65, -1.63, 9.29], [-7.06, -2.44, 10.35], [-7.06, -0.81, 11.43], [-5.65, -1.62, 13.51], [-7.07, -0.81, 15.58], [-7.06, -2.44, 16.64], [-5.67, -1.62, 17.69], [-4.24, -0.81, 7.12], [-2.82, -1.63, 9.29], [-4.24, -2.44, 10.35], [-4.24, -0.81, 11.43], [-2.82, -1.63, 13.51], [-4.24, -0.79, 15.59], [-4.23, -2.41, 16.67], [-2.82, -1.57, 17.72], [-5.65, 1.64, 7.12], [-4.24, 0.82, 9.29], [-5.65, 0.0, 10.35], [-5.65, 1.63, 11.43], [-4.24, 0.82, 13.51], [-5.65, 1.63, 15.59], [-5.66, 0.01, 16.67], [-4.23, 0.85, 17.72], [-7.07, 4.08, 7.12], [-5.65, 3.26, 9.29], [-7.06, 2.45, 10.35], [-7.06, 4.08, 11.43], [-5.65, 3.26, 13.51], [-7.05, 4.07, 15.6], [-7.05, 2.43, 16.67], [-5.63, 3.24, 17.73], [-2.83, 1.64, 7.12], [-1.41, 0.82, 9.29], [-2.82, 0.0, 10.35], [-2.82, 1.63, 11.43], [-1.41, 0.81, 13.51], [-2.82, 1.63, 15.59], [-2.82, 0.03, 16.66], [-1.38, 0.8, 17.69], [-4.24, 4.08, 7.12], [-2.82, 3.26, 9.29], [-4.24, 2.45, 10.35], [-4.24, 4.08, 11.43], [-2.83, 3.26, 13.51], [-4.24, 4.08, 15.59], [-4.24, 2.45, 16.65], [-2.85, 3.26, 17.72], [-5.65, -3.26, 7.12], [-4.24, 5.71, 9.29], [-5.65, 4.9, 10.35], [-5.65, -3.26, 11.43], [-4.23, 5.71, 13.51], [-5.64, -3.25, 15.58], [-5.64, 4.89, 16.68], [-4.24, 5.76, 17.69], [-0.0, 1.64, 7.12], [-7.06, -4.07, 9.29], [-0.0, 0.0, 10.35], [-8.47, -3.26, 11.43], [-7.06, 5.71, 13.51], [-8.47, -3.27, 15.58], [-8.45, 4.87, 16.66], [-7.04, 5.72, 17.69], [-1.42, 4.08, 7.12], [-0.0, 3.26, 9.29], [-1.41, 2.45, 10.35], [-1.41, 4.08, 11.43], [-0.0, 3.26, 13.51], [-1.43, 4.07, 15.59], [-1.42, 2.44, 16.67], [-0.0, 3.24, 17.69], [-2.83, 6.53, 7.12], [-1.41, 5.71, 9.29], [-2.82, 4.9, 10.35], [-2.82, 6.52, 11.43], [-1.41, 5.71, 13.52], [-2.82, 6.54, 15.6], [-2.85, 4.89, 16.66], [-1.46, 5.68, 17.71], [-0.0, 6.53, 7.12], [-7.06, 0.82, 9.29], [-0.0, 4.9, 10.35], [-8.47, 1.63, 11.43], [-7.06, 0.82, 13.51], [-0.01, 6.52, 15.6], [-0.03, 4.88, 16.67], [-7.1, 0.79, 17.7], [-1.42, -0.81, 7.12], [-0.0, 8.16, 9.29], [-1.41, 7.34, 10.35], [-1.41, -0.81, 11.43], [-8.47, 3.26, 13.52], [-1.4, 8.96, 15.6], [-1.41, 7.34, 16.7], [-8.43, 3.24, 17.71], [-8.15, -3.59, 28.72], [-0.76, 0.18, 26.44], [-8.14, -3.59, 24.25], [-0.82, 0.27, 22.07], [-8.4, -3.35, 19.79], [-5.54, -2.83, 28.72], [-6.62, 5.82, 26.44], [-5.54, -2.84, 24.25], [-6.72, 5.78, 22.02], [-5.64, -3.15, 19.78], [-6.19, 4.32, 28.72], [-7.27, 3.19, 26.44], [-6.19, 4.31, 24.25], [-7.37, 3.18, 22.06], [-6.81, 4.3, 19.79], [-2.93, 7.7, 28.72], [-4.02, 6.57, 26.44], [-2.93, 7.7, 24.25], [-4.07, 6.44, 22.07], [-2.9, 7.02, 19.86], [-3.58, 5.07, 28.72], [-4.67, 3.94, 26.44], [-3.58, 5.06, 24.25], [-4.78, 3.88, 22.07], [-3.7, 4.75, 19.89], [-4.24, 2.43, 28.72], [-5.32, 1.3, 26.44], [-4.23, 2.43, 24.25], [-5.19, 1.23, 22.06], [-4.23, 2.44, 19.84], [-0.33, 8.45, 28.72], [-1.41, 7.33, 26.44], [-0.32, 8.45, 24.25], [-1.41, 7.31, 22.1], [-0.98, 8.75, 19.85], [-0.98, 5.82, 28.72], [-2.06, 4.69, 26.44], [-0.98, 5.82, 24.25], [-2.01, 4.79, 22.06], [-0.42, 6.22, 19.86], [-1.63, 3.19, 28.72], [-2.71, 2.06, 26.44], [-1.63, 3.18, 24.25], [-2.69, 2.21, 22.06], [-1.38, 3.7, 19.8], [-2.28, 0.55, 28.72], [-3.36, -0.58, 26.44], [-2.28, 0.55, 24.25], [-3.31, -0.69, 22.05], [-2.52, 0.8, 19.88], [-6.84, 1.68, 28.72], [-7.93, 0.55, 26.44], [-6.84, 1.68, 24.25], [-7.8, 0.57, 22.07], [-6.51, 1.78, 19.89], [-7.5, -0.95, 28.72], [-0.1, 2.81, 26.44], [-7.49, -0.96, 24.25], [-0.08, 2.92, 22.02], [-7.2, -0.85, 19.79], [-4.89, -0.2, 28.72], [-5.97, -1.33, 26.44], [-4.89, -0.2, 24.25], [-5.89, -1.41, 22.01], [-4.6, -0.67, 19.8]], "largest_force_eV_per_A": 0.057}, "run_times": ["structure search with the learned potential PET-MAD and D3 (161 atoms): 190 s on 16 vCPUs (AMD EPYC).", "r²SCAN+rVV10 relaxation of a slab in our DFT code, 3 runs (65 to 161 atoms): 46 to 404 s each on 16 vCPUs (AMD EPYC, Intel Xeon).", "r²SCAN+rVV10 single point of a slab in our DFT code, 3 runs (65 to 161 atoms): 77 to 318 s each on 16 vCPUs (AMD EPYC)."]}